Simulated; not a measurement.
{"formula": "Ca5Sn2Sb", "space_group": "I4/mcm", "property": "Bader charges", "method": {"name": "r²SCAN, with Bader's analysis of the density", "program": "our DFT code", "known_error": "In our tests on over 100 crystals, our DFT code's and VASP's mean charges of an element differed by 0.01 e in the median, and by about 0.3 e at most, in perchlorates, where our DFT code's match a calculation with all the electrons."}, "notes": ["A Bader charge is not an oxidation state: in a salt it's usually smaller, and in an alloy it also counts how the atoms share the space.", "Our own script averages the atoms' charges, and gives any maximum of the density on a bond between two like atoms of a non-metal or metalloid to those atoms.", "The values leave out spin–orbit coupling.", "The remaining notes are on the crystal's structure and ground state.", "r²SCAN can choose the wrong magnetic order, or give one to a crystal that really has none."], "caution": "The crystal's structure or ground state is in some doubt; see the notes after the results.", "structure": {"cell": {"a": 8.151, "c": 15.023}, "sites": [["Ca", "4c", 0, 0, 0], ["Ca", "16l", 0.168, 0.668, 0.1454], ["Sn", "8h", 0.3731, 0.8731, 0], ["Sb", "4a", 0, 0, 0.25]], "relaxed_in": "r²SCAN", "starting_structure": "a calculated one from the Alexandria database"}, "values": {"mean_charges_e": {"Ca": 1.32, "Sn": -1.98, "Sb": -2.26}, "mean_basin_volumes_Å3": {"Ca": 17.1, "Sn": 48.0, "Sb": 60.3}, "electrons_outside_the_atoms_per_formula_unit": 0.37}, "ground_state": {"method": "r²SCAN", "program": "our DFT code", "energy_above_hull_meV_per_atom": 10, "magnetic_order": "antiferromagnetic"}, "notes_on_the_results": {"notes": ["The density has maxima away from the nuclei, whose 0.37 electrons per formula unit belong to no atom.", "The basins leave out 3% of the cell, where the density is under 0.001 electrons per bohr³ or belongs to no atom.", "The remaining notes are on the crystal's structure and ground state.", "The ground state's band edges weren't searched for again with spin–orbit coupling, so its gap with that may be too wide.", "In r²SCAN, a gap as narrow as this crystal's is often half the real one, or less."]}, "run_times": {"this_property": ["Our DFT code, r²SCAN single point with Bader charges (32 atoms, 100 k-points, spin-polarised): 92 s on 16 vCPUs (AMD EPYC)."]}}